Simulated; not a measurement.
{"formula": "CaSbO2I", "space_group": "Cmcm", "property": "refractive index and optical absorption", "method": {"name": "r²SCAN by independent particles, moved to HSE06's gap, without excitons, local fields, phonons or spin–orbit coupling", "program": "dft", "known_error": "In our tests on 54 crystals with direct gaps over 1.2 eV, it missed the refractive index measured below the gap by 3% on average, while Abbe numbers were about a quarter too high, and absorption near the edge was often only half the measured."}, "notes": ["If p, d or f levels of Sb and I form a band edge, spin–orbit coupling mixes them, which can brighten a weak or forbidden transition, though not one that parity forbids, and can shrink the spread between polarisations.", "The onsets share the error of HSE06's gap. In our tests on 31 oxides and halides of Zn, Cd, Ga, In, Ge, Sn or Sb, HSE06's gap was nearly always narrower than the measured one, by 0.55 eV on average.", "Coordinates of k are in the reciprocal axes of the conventional cell.", "The remaining notes are on the crystal's structure and ground state.", "The gap in r²SCAN is typically 20 to 30% too narrow, by our tests."], "caution": "Some of these results are doubtful; see the notes after them.", "structure": {"cell": {"a": 5.665, "b": 13.254, "c": 5.489}, "sites": [["Ca", "4c", 0, 0.0901, 0.25], ["Sb", "4c", 0, 0.4282, 0.25], ["O", "8e", 0.271, 0, 0], ["I", "4c", 0, 0.759, 0.25]], "relaxed_in": "r²SCAN", "starting_structure": "a calculated one, made by putting other elements into a structure from the Materials Project or the Crystallography Open Database and relaxing it with the learned potential PET-OMat"}, "values": {"refractive_index_at_long_wavelengths": 2.19, "electronic_permittivity": 4.78, "refractive_index_at_589_nm": 2.27, "refractive_index_at_589_nm_by_polarisation": {"along a": 2.31, "along b": 2.2, "along c": 2.3}, "birefringence_at_long_wavelengths": 0.095, "birefringence_at_589_nm": 0.109, "abbe_number": 20, "onset_of_direct_absorption_at_1_per_μm_eV": 4.16, "onset_above_band_gap_eV": 0.6, "onset_of_direct_absorption_at_10_per_μm_eV": 4.53, "direct_absorption_at_589_nm_per_μm": 0, "efficiency_of_an_ideal_solar_cell_0.5_μm_thick_by_direct_absorption_percent": 0.0}, "ground_state": {"method": "r²SCAN", "program": "dft", "energy_above_hull_meV_per_atom": 0, "magnetic_order": "none"}, "notes_on_the_results": {"notes": ["Every transition is moved up by 0.52 eV, which makes the least direct gap 4.06 eV, as in HSE06. The band gap in HSE06 is 3.56 eV, and without phonons nothing is absorbed between the two.", "The transition across r²SCAN's least direct gap, at a point near k = (0.4, 1, 0), is forbidden or nearly so: its Kane energy 2|p|²/m is under 0.01 eV. The first transition at that point whose mean Kane energy is 1 eV or more lies 0.52 eV higher.", "Some polarisation reaches 1 per μm at 4.13 eV, and at 4.23 eV all of them do, a spread of 0.11 eV. By axis, it is first reached at 4.13 eV along a, 4.18 eV along b and 4.23 eV along c.", "Up to 11 eV, the mean ε₂, smoothed by 0.1 eV, has peaks of 8.4 at 5.7 eV and 7.9 at 6.4 eV.", "Spin–orbit coupling, which is left out, narrows the least direct gap by 0.06 eV, and may move the onsets by as much."]}, "run_times": {"this_property": ["HSE06 single point with band energies (10 atoms, 36 k-points, bands at 5 k-points): 31 s on 16 vCPUs (Intel Xeon).", "r²SCAN single point with independent-particle optics (10 atoms, 96 k-points, 48-point k-mesh for the optics, 104 bands, k·p interpolation between the k-points): 64 s on 4 vCPUs (Intel Xeon).", "r²SCAN single point with independent-particle optics (10 atoms, 96 k-points, 1 k-point for the optics, 32 empty bands): 22 s on 4 vCPUs (Intel Xeon).", "Together these used 14 vCPU-minutes."]}}